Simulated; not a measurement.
{"formula": "Ca2MnWO6", "space_group": "P2_1/c", "property": "surface energy and band edges", "of": {"face": "(1 0 -1)", "termination": "O, with O at 0.58 Å, O at 1.00 Å and Ca at 1.48 Å beneath it as cut"}, "method": {"name": "r²SCAN+U (U = 1.7 eV on Mn and 3 eV on W) on a slab, with HSE06 for the band edges that are marked so", "program": "dft", "known_error": "Magnets with a gap are untested, and on ten faces of other crystals ionisation energies were on average 0.8 eV too low in r²SCAN and 0.4 eV off in HSE06, and up to 1.7 and 1.1 too low. No slab in those tests had a U."}, "notes": ["The slab was started in the crystal's magnetic order, and no other was tried at the face.", "The band edges are the crystal's own, and leave out the face's states in the gap.", "The moments are sizes, for each element's outermost atoms, however deep those lie. Each is within a sphere whose radius is about 0.4 of its atom's shortest bond, so a change in that bond at the face changes the value by that alone.", "The cut isn't flat, but goes round some atoms.", "The cut breaks 18.1 Ca–O (2.31 to 2.71 Å) and 9.0 Mn–O (2.16 to 2.18 Å) bonds per nm², for the two new faces together.", "With a U, the d or f electrons at a face may have several states, and no other was sought.", "The slab is bare and stoichiometric. A learned potential (PET-OMat) chose its cut and starting positions, from which r²SCAN+U relaxed it, with its middle held. A reconstruction may have been missed.", "The values leave out spin–orbit coupling.", "The remaining notes are on the crystal's structure and ground state.", "In our tests on oxides of divalent Mn or Ni, the gap in r²SCAN with a U was mostly too narrow, by up to 1.8 eV.", "r²SCAN+U can choose the wrong magnetic order, or give one to a crystal that really has none."], "caution": "Some of these results are doubtful; see the notes after them.", "structure": {"cell": {"a": 5.446, "b": 5.668, "c": 9.487, "beta": 124.69}, "sites": [["Ca", "4e", 0.2319, 0.0572, 0.7468], ["Mn", "2a", 0, 0, 0], ["W", "2d", 0.5, 0, 0.5], ["O", "4e", 0.1656, 0.1862, 0.4521], ["O", "4e", 0.2611, 0.7186, 0.4415], ["O", "4e", 0.3673, 0.0386, 0.2651]], "relaxed_in": "r²SCAN+U (U = 1.7 eV on Mn and 3 eV on W)", "starting_structure": "a calculated one from the Materials Project", "slab": {"atoms": 120, "thickness_A": 16.3, "surface_cell": {"a": 5.67, "b": 15.6, "gamma": 90.0}}}, "values": {"surface_energy_J_per_m2": 1.14, "ionisation_energy_eV": 5.49, "electron_affinity_eV": 3.22, "ionisation_energy_hse06_eV": 6.1, "electron_affinity_hse06_eV": 3.03, "gap_at_face_eV": 2.02, "filled_surface_states_above_valence_top_eV": 0.24, "tensile_surface_stress_averaged_over_directions_N_per_m": 0.5, "outer_atoms_move_out_from_slab_middle_A": {"O": -0.07}, "moment_within_spheres_of_topmost_atoms_μB": {"Mn": 3.92}, "their_moment_within_spheres_in_the_crystal_μB": {"Mn": 4.2}}, "ground_state": {"method": "r²SCAN+U", "program": "dft", "energy_above_hull_meV_per_atom": 0, "magnetic_order": "antiferromagnetic"}, "notes_on_the_results": {"notes": ["The surface stress isn't converged with thickness: a thinner slab gives 0.2 N/m.", "The remaining notes are on the crystal's structure and ground state.", "Learned potentials relaxed some other structures of this formula and put them higher, and DFT didn't calculate them, so one may still be lower."]}, "run_times": {"this_property": ["The learned potential PET-OMat, first guess at the structure, which DFT may not use (40 atoms): 15 s on 4 vCPUs (AMD EPYC).", "The learned potential PET-OMat, screening and relaxations of candidate slabs, 4 runs: from 1.9 min (at most 96 atoms, 1 face) to 12 min (at most 200 atoms, 9 faces) on 16 vCPUs (AMD EPYC), summing to 23 min.", "r²SCAN+U relaxation in a fixed cell, 2 runs (80 atoms, spin-polarised, cell with vacuum, 8 steps): 1.8 min (4 k-points) and 2.2 min (6 k-points) on 16 vCPUs.", "r²SCAN+U single point, 4 runs (spin-polarised): from 54 s (40 atoms, 32 k-points) to 5.4 min (80 atoms, 9 k-points, cell with vacuum) on 4 vCPUs, summing to 9.1 min.", "r²SCAN+U single point (80 atoms, 8 k-points, spin-polarised, cell with vacuum): 2.5 min on 16 vCPUs (Intel Xeon).", "r²SCAN+U relaxation in a fixed cell, 6 runs (spin-polarised, cell with vacuum): from 96 s (80 atoms, 6 k-points, 6 steps) to 3.5 min (120 atoms, 6 k-points, 7 steps) on 16 vCPUs (AMD EPYC), summing to 16 min.", "r²SCAN+U single point, 11 runs (spin-polarised, cell with vacuum): from 33 s (80 atoms, 4 k-points) to 2.9 min (120 atoms, 9 k-points) on 16 vCPUs (AMD EPYC), summing to 19 min.", "r²SCAN+U single point with band energies, 5 runs (spin-polarised): from 15 s (40 atoms, 18 k-points, bands at 1 k-point) to 8.0 min (120 atoms, 9 k-points, bands at 14 k-points, cell with vacuum) on 16 vCPUs (AMD EPYC), summing to 30 min.", "HSE06 single point with band energies (40 atoms, 18 k-points, bands at 6 k-points, spin-polarised): 2.1 min on 32 vCPUs (AMD EPYC).", "HSE06 single point, 4 runs (80 atoms, spin-polarised, cell with vacuum): from 5.0 min (4 k-points) to 7.1 min (6 k-points) on 16 vCPUs (AMD EPYC), summing to 24 min.", "Together these used 33 vCPU-hours.", "These runs were for 4 cuts of its faces together."]}}